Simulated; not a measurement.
{"material": "ZrO2, as a (101) film at +3% biaxial strain", "series": ["ZrO2, in a cell of 32 formula units, as a film at +3% strain: the film's plane changes", "Fluorite oxides, in a cell of 32 formula units, as a (101) film at +3% strain: the host changes", "ZrO2, in a cell of 32 formula units, as a (101) film: the strain changes"], "method": "Plane-wave PAW DFT in our DFT code, with static nuclei, in a neutral periodic cell of 32 formula units, Zr32O64. Structures were searched with the learned potential PET-MAD, which also proposed the steps, and relaxed on r²SCAN+rVV10's forces at the k-point (¼, ¼, ¼). Values in r²SCAN, PBEsol and LDA are each relaxed again in that functional, on its own lattice, and HSE06's are single points on the r²SCAN+rVV10 structures. Energies, gaps and charges are taken on four k-points that include Γ, after a search for lower electronic states, which also tries spin in the main method, and in the others if the gap is narrow. A gap is between the last filled and the first empty level there, a defect's included. The smooth cutoff is centred at 570 eV, or 510 eV in HSE06. The film is a bulk cell with no surfaces, whose plane is held at this strain from the same composition's stress-free polar phase (positive is tensile). It can stretch and shear out of that plane. The polar phase's long axis is a, its polar and spacer layers alternate along b, and its polar axis is c. Space groups are those of the pure oxides. The starting state was tested for a plateau by relaxing its atoms further, towards 0.001 eV/Å, and then its cell if they moved, and any fall of over 0.5 meV per formula unit was kept. The reversed states and any minimum on a route weren't tested so. Coordinations are Hoppe's effective ones, with their weighted bond lengths. Uniform reversal is a climbing elastic band on which the rows of anions along c are held in step, as is the ions' net shift along a and b. The atoms are otherwise free. A barrier is its top over the starting state. That top wasn't tested for a second unstable direction, so a lower way may lie beside it. The polarisation is half the charge that a reversal moves along c, by Berry phases. Those phases, and the images' and the reversed state's energies, are at (¼, ¼, ¼). The steepest slope is the field along c at which the band's own path would run downhill throughout. Nothing is relaxed in a field, so it only estimates the intrinsic coercive field. Real films switch by nuclei and moving walls, at lower fields. The free path holds no atoms, and its barrier depends on the cell's size. It was searched with PET-MAD, on which its way between the saddles rests. The other methods have only the saddle that is highest in the main one.", "known_errors": ["The checks against measurements give mean differences, for r²SCAN+rVV10 unless another method is named. Our marks were set beforehand. A value's is in brackets, and changes between compositions or stresses have to be within 50% of their size, with 80% going the right way.", "The polarisation by the tetragonal route, against spontaneous ones inferred from Y-doped HfO2 films: 12% off on 3 values (mark 20%). This met our marks.", "That polarisation, against √3 times the remanent one of (111) HfO2 films with Ce, Y or Zr: 2.1 times as large on 5 values (mark 20%); the changes are 46% off; 2 of 2 go the right way. This missed our marks. A remanent value counts only the part of a film that is polar and switches.", "The steepest slope of a uniform reversal's energy against its polarisation, on the route where it's least, against the coercive fields along c of (111) HfO2 films with Ce, Y or Zr: 7.7 times as large on 5 values (mark 50%). This missed our marks. Films switch by nuclei and moving walls.", "Barriers have no measured values. Other dopants weren't checked, nor the effects of vacancies or strain.", "VASP's r²SCAN+rVV10 differs by 4% on 22 barriers (of 74 meV per formula unit on average).", "In undoped crystals, on 24 barriers (of 106 meV per formula unit on average), the differences from the RPA are 5% for r²SCAN+rVV10, 7% for r²SCAN, 5% for PBEsol, 9% for LDA and 12% for HSE06.", "The free path is searched twice, the second time harder, and the lower sound one is kept. ", "Our DFT code warns that the Berry phases' mesh is coarse, but 2×2×4 k-points changed 15 polarisations by 0.3% at most.", "Another quasi-random arrangement of the dopants changed 48 uniform barriers by 11% on average, and 37 meV per formula unit at most."], "doubts": ["Some of these results are doubtful; see the notes after them."], "starting_state": {"r²SCAN+rVV10": {"a_b_c_A": [5.294, 5.213, 5.093], "angles_deg": [90.0, 93.1, 90.0], "volume_per_cation_site_A3": 35.08, "by_element": {"Zr": {"coordination": 6.5, "bond_A": 2.156, "bader_charge_e": 2.69}, "O": {"coordination": 3.3, "bond_A": 2.157, "bader_charge_e": -1.35}}, "mean_anion_shifts_from_fluorite_A": {"tetragonal_along_a": 0.372, "polar_along_c": 0.239, "antipolar_along_c": 0.237}, "mean_stress_in_the_plane_GPa": 8.9}, "gap_eV": {"r²SCAN+rVV10": 4.28, "HSE06": 5.41}}, "uniform_reversal": {"by the tetragonal structure": {"motion": "The threefold oxygens go back through their fluorite sites, and the same layers end polar.", "barrier_meV_per_formula_unit": {"r²SCAN+rVV10": 8.4, "HSE06": 2.0}, "HSE06_along_the_band": {"about": "The r²SCAN+rVV10 top is image 2, where the start is 0. HSE06 was run on each inner image whose r²SCAN+rVV10 energy over the start is positive and exceeds 80% of HSE06's at that top, and its highest counts as its top. Its own path wasn't relaxed.", "energy_by_image_meV_per_formula_unit": {"1": -1.4, "2": -1.4, "3": -8.6, "4": -8.4, "5": 2.0, "6": 0.1, "7": 1.9, "8": -8.3, "9": -9.0, "10": -1.6, "11": -1.6}}, "polarisation_uC_per_cm2": {"r²SCAN+rVV10": 41.8, "r²SCAN": 37.0, "PBEsol": 42.7, "LDA": 46.7}, "steepest_slope_as_a_field_there_and_back_MV_per_cm": {"r²SCAN+rVV10": [3.3, 3.2], "PBEsol": [6.0, 8.4], "LDA": [8.5]}, "reversed_state's_energy_meV_per_formula_unit": {"r²SCAN+rVV10": 0.0, "r²SCAN": 0.0, "PBEsol": 0.0, "LDA": 0.0}, "no_field": "In r²SCAN the band takes another way, or is too irregular for one.", "r²SCAN+rVV10": {"tetragonal_minimum": "a distorted one, in which only 50% of the Hf and Zr that could have eight bonds keep them", "polarisation_normal_to_the_film_uC_per_cm2": 29.3, "anions'_mean_travel_against_the_cations_A": 0.477, "effective_charge_of_an_anion_over_that_travel_e": -1.92, "images": {"charge_switched_uC_per_cm2": [0.0, 8.2, 20.0, 30.7, 43.4, 43.3, 41.8, 40.8, 39.9, 52.7, 63.6, 75.0, 83.7], "energy_meV_per_formula_unit": [0.0, 3.6, 8.5, 3.6, 0.2, 3.2, 2.0, 3.3, 0.3, 3.3, 8.4, 3.8, 0.0], "largest_force_left_eV_per_A": 0.04}}, "top": {"r²SCAN+rVV10": {"a_b_c_A": [5.287, 5.213, 5.078], "angles_deg": [90.0, 93.4, 90.0], "volume_per_cation_site_A3": 34.93, "by_element": {"Zr": {"coordination": 6.2, "bond_A": 2.132, "bader_charge_e": 2.69}, "O": {"coordination": 3.1, "bond_A": 2.134, "bader_charge_e": -1.35}}, "mean_anion_shifts_from_fluorite_A": {"tetragonal_along_a": 0.359, "polar_along_c": 0.124, "antipolar_along_c": 0.17}, "mean_stress_in_the_plane_GPa": 3.9}, "gap_eV": {"r²SCAN+rVV10": 4.5, "HSE06": 5.63}}}, "with the layers changing roles": {"motion": "The spacer layers turn polar as the polar ones turn into spacers. Halfway is the Pbcn structure, or the tetragonal one where the antipolar shift vanishes.", "barrier_meV_per_formula_unit": {"r²SCAN+rVV10": 8.4, "r²SCAN": 2.6, "PBEsol": 7.4, "LDA": 11.7}, "HSE06_along_the_band": {"about": "The r²SCAN+rVV10 top is image 11, where the start is 0. HSE06 was run on each inner image whose r²SCAN+rVV10 energy over the start is positive and exceeds 80% of HSE06's at that top, and its highest counts as its top. Its own path wasn't relaxed.", "energy_by_image_meV_per_formula_unit": {"1": -1.6, "2": -9.4, "3": -16.0, "10": -9.4, "11": -1.7}}, "polarisation_uC_per_cm2": {"r²SCAN+rVV10": 41.8, "r²SCAN": 37.0, "PBEsol": 42.7, "LDA": 46.7}, "steepest_slope_as_a_field_there_and_back_MV_per_cm": {"r²SCAN+rVV10": [3.7, 3.6], "r²SCAN": [4.9, 4.9], "PBEsol": [5.0, 4.9], "LDA": [4.1, 3.9]}, "reversed_state's_energy_meV_per_formula_unit": {"r²SCAN+rVV10": 0.0, "r²SCAN": 0.0, "PBEsol": 0.0, "LDA": 0.0}, "antipolar_shift_near_halfway_A": {"r²SCAN+rVV10": 0.17, "r²SCAN": 0.19, "PBEsol": 0.18, "LDA": 0.15}, "r²SCAN+rVV10": {"note": "A structure on the way lies below both polar states, so they're only metastable against it.", "polarisation_normal_to_the_film_uC_per_cm2": 29.3, "anions'_mean_travel_against_the_cations_A": 0.477, "effective_charge_of_an_anion_over_that_travel_e": -1.92, "images": {"charge_switched_uC_per_cm2": [0.0, 19.0, 29.0, 34.7, 39.4, 41.8, 43.3, 41.3, 42.0, 47.3, 54.9, 64.7, 83.6], "energy_meV_per_formula_unit": [0.0, 8.4, 4.8, 0.2, -2.6, -3.0, -2.7, -3.0, -2.7, -0.9, 4.9, 8.4, 0.0], "largest_force_left_eV_per_A": 0.08}}, "top": {"r²SCAN+rVV10": {"a_b_c_A": [5.29, 5.213, 5.077], "angles_deg": [90.0, 93.3, 90.0], "volume_per_cation_site_A3": 34.94, "by_element": {"Zr": {"coordination": 6.2, "bond_A": 2.132, "bader_charge_e": 2.69}, "O": {"coordination": 3.1, "bond_A": 2.134, "bader_charge_e": -1.35}}, "mean_anion_shifts_from_fluorite_A": {"tetragonal_along_a": 0.362, "polar_along_c": -0.13, "antipolar_along_c": 0.175}, "mean_stress_in_the_plane_GPa": 3.9}, "gap_eV": {"r²SCAN+rVV10": 4.49, "HSE06": 5.62}}}, "across the cation planes": {"motion": "The threefold oxygens go on through a plane of cations, by the Pbcm structure. That moves charge the opposite way to the other two routes.", "barrier_meV_per_formula_unit": {"r²SCAN+rVV10": 177.5, "r²SCAN": 191.0, "PBEsol": 179.2, "LDA": 178.8, "HSE06": 212.7}, "polarisation_uC_per_cm2": {"r²SCAN+rVV10": 74.5, "r²SCAN": 78.6, "PBEsol": 74.2, "LDA": 72.2}, "steepest_slope_as_a_field_there_and_back_MV_per_cm": {"r²SCAN+rVV10": [16.4, 16.5], "r²SCAN": [17.1, 17.1], "PBEsol": [16.8, 16.8], "LDA": [17.6, 17.6]}, "reversed_state's_energy_meV_per_formula_unit": {"r²SCAN+rVV10": 0.0, "r²SCAN": 0.0, "PBEsol": 0.0, "LDA": 0.0}, "r²SCAN+rVV10": {"polarisation_normal_to_the_film_uC_per_cm2": 52.2, "anions'_mean_travel_against_the_cations_A": 0.796, "effective_charge_of_an_anion_over_that_travel_e": -2.05, "images": {"charge_switched_uC_per_cm2": [0.0, 10.1, 22.8, 38.7, 56.1, 74.5, 92.8, 110.3, 126.3, 139.0, 148.9], "energy_meV_per_formula_unit": [0.0, 10.0, 44.4, 100.6, 154.7, 177.1, 154.4, 99.9, 43.5, 9.5, 0.0], "largest_force_left_eV_per_A": 0.05}}, "top": {"r²SCAN+rVV10": {"a_b_c_A": [5.296, 5.213, 5.033], "angles_deg": [90.0, 93.8, 90.0], "volume_per_cation_site_A3": 34.66, "by_element": {"Zr": {"coordination": 6.0, "bond_A": 2.147, "bader_charge_e": 2.68}, "O": {"coordination": 3.0, "bond_A": 2.134, "bader_charge_e": -1.34}}, "mean_anion_shifts_from_fluorite_A": {"tetragonal_along_a": 0.35, "polar_along_c": 0.629, "antipolar_along_c": 0.629}, "mean_stress_in_the_plane_GPa": 12.9}, "gap_eV": {"r²SCAN+rVV10": 4.4, "HSE06": 5.34}}}}, "easiest_uniform_route": {"r²SCAN+rVV10": "by the tetragonal structure or with the layers changing roles (within 2 meV)", "LDA": "with the layers changing roles or by the tetragonal structure (within 2 meV)"}, "lowest_free_path_found": {"search": "PET-MAD relaxed 14 paths, towards 3 reversed states. The one that was kept, by its r²SCAN+rVV10 top, began as the route by the tetragonal structure, taken as a moving front. It has 4 high summits in PET-MAD, of which r²SCAN+rVV10 refined 2.", "barrier_meV_per_formula_unit": {"r²SCAN+rVV10": 7.2, "LDA": 10.0}, "r²SCAN+rVV10": {"barrier_eV_per_cell": 0.23, "barrier_over_the_lowest_uniform_one": 0.86, "rows_of_oxygen_at_the_top": {"under a fifth of the way": 0, "on their way": 0, "over four fifths of the way": 8}}, "top": {"r²SCAN+rVV10": {"a_b_c_A": [5.288, 5.213, 5.082], "angles_deg": [90.0, 93.3, 90.0], "volume_per_cation_site_A3": 34.96, "by_element": {"Zr": {"coordination": 6.3, "bond_A": 2.138, "bader_charge_e": 2.69}, "O": {"coordination": 3.2, "bond_A": 2.14, "bader_charge_e": -1.35}}, "mean_anion_shifts_from_fluorite_A": {"tetragonal_along_a": 0.363, "polar_along_c": -0.149, "antipolar_along_c": -0.188}, "mean_stress_in_the_plane_GPa": 4.5}, "gap_eV": {"r²SCAN+rVV10": 4.36, "HSE06": 5.48}}}, "changes": {"from": "ZrO2, as a (101) film at 0% biaxial strain", "the barrier to uniform reversal by the tetragonal structure, in meV per formula unit": {"r²SCAN+rVV10": -35.1, "HSE06": -39.5, "methods_agree_on_the_sign": "yes among these, but there is no value in r²SCAN"}, "the barrier to uniform reversal with the layers changing roles, in meV per formula unit": {"methods_agree_on_the_sign": "yes among these, but there is no value in LDA", "note": "The other case's record lists a doubt on this."}, "the barrier to uniform reversal across the cation planes, in meV per formula unit": {"r²SCAN+rVV10": 42.3, "r²SCAN": 42.6, "PBEsol": 38.6, "LDA": 41.3, "HSE06": 42.4, "methods_agree_on_the_sign": "yes"}, "the barrier on the lowest free path found, in meV per formula unit": {"r²SCAN+rVV10": -36.3, "LDA": -29.7, "methods_agree_on_the_sign": "yes among these, but there is no value in r²SCAN and PBEsol"}, "the polarisation that reverses by the tetragonal structure, in μC/cm²": {"r²SCAN+rVV10": -12.0, "r²SCAN": -14.7, "PBEsol": -11.8, "LDA": -9.7, "methods_agree_on_the_sign": "yes"}, "the polarisation that reverses across the cation planes, in μC/cm²": {"r²SCAN+rVV10": 8.1, "r²SCAN": 10.8, "PBEsol": 8.0, "LDA": 6.1, "methods_agree_on_the_sign": "yes"}}, "r²SCAN+rVV10_structure_at_the_top_by_the_tetragonal_structure": {"cell_A": [[10.569, -0.003, -0.319], [0.0, 10.425, 0.0], [-0.288, -0.003, 10.152]], "fractional_positions": {"Zr": "0.0117 0.0121 0.0036; 0.0118 0.0120 0.5036; 0.9885 0.2556 0.2614; 0.9884 0.2556 0.7615; 0.0117 0.5121 0.0036; 0.0118 0.5120 0.5036; 0.9885 0.7556 0.2614; 0.9884 0.7556 0.7615; 0.2383 0.9945 0.2613; 0.2382 0.9944 0.7614; 0.2619 0.2379 0.0036; 0.2617 0.2380 0.5036; 0.2383 0.4945 0.2613; 0.2383 0.4943 0.7614; 0.2619 0.7379 0.0035; 0.2617 0.7380 0.5036; 0.5118 0.0120 0.0036; 0.5117 0.0121 0.5036; 0.4884 0.2556 0.2615; 0.4885 0.2556 0.7614; 0.5118 0.5120 0.0036; 0.5117 0.5121 0.5036; 0.4884 0.7556 0.2615; 0.4885 0.7556 0.7614; 0.7383 0.9943 0.2614; 0.7383 0.9945 0.7613; 0.7617 0.2380 0.0036; 0.7618 0.2379 0.5036; 0.7383 0.4943 0.2614; 0.7383 0.4945 0.7613; 0.7617 0.7380 0.0036; 0.7619 0.7379 0.5036", "O": "0.1573 0.1258 0.1275; 0.1081 0.1345 0.3788; 0.1574 0.1256 0.6274; 0.1082 0.1343 0.8788; 0.0740 0.3957 0.1617; 0.1607 0.3894 0.4108; 0.0740 0.3955 0.6617; 0.1606 0.3892 0.9108; 0.1573 0.6258 0.1275; 0.1081 0.6345 0.3788; 0.1574 0.6255 0.6274; 0.1082 0.6343 0.8788; 0.0740 0.8957 0.1617; 0.1607 0.8894 0.4109; 0.0740 0.8955 0.6617; 0.1606 0.8892 0.9108; 0.4073 0.1244 0.1273; 0.3581 0.1157 0.3785; 0.4074 0.1246 0.6271; 0.3582 0.1155 0.8786; 0.3241 0.3544 0.1619; 0.4107 0.3607 0.4110; 0.3241 0.3544 0.6620; 0.4107 0.3604 0.9111; 0.4073 0.6244 0.1273; 0.3581 0.6157 0.3785; 0.4074 0.6247 0.6271; 0.3582 0.6155 0.8785; 0.3241 0.8544 0.1620; 0.4107 0.8607 0.4111; 0.3241 0.8544 0.6620; 0.4108 0.8604 0.9111; 0.6574 0.1256 0.1274; 0.6082 0.1343 0.3788; 0.6573 0.1258 0.6276; 0.6081 0.1345 0.8788; 0.5740 0.3955 0.1617; 0.6606 0.3892 0.4108; 0.5740 0.3957 0.6617; 0.6607 0.3894 0.9109; 0.6574 0.6255 0.1274; 0.6082 0.6343 0.3788; 0.6573 0.6257 0.6275; 0.6081 0.6345 0.8788; 0.5740 0.8955 0.1617; 0.6606 0.8892 0.4108; 0.5740 0.8957 0.6617; 0.6607 0.8895 0.9109; 0.9074 0.1247 0.1271; 0.8582 0.1155 0.3786; 0.9073 0.1243 0.6273; 0.8581 0.1157 0.8786; 0.8241 0.3544 0.1620; 0.9107 0.3605 0.4111; 0.8241 0.3544 0.6619; 0.9107 0.3607 0.9110; 0.9074 0.6247 0.1271; 0.8582 0.6155 0.3786; 0.9074 0.6244 0.6273; 0.8581 0.6157 0.8785; 0.8241 0.8544 0.1620; 0.9107 0.8605 0.4111; 0.8241 0.8544 0.6620; 0.9107 0.8607 0.9111"}}, "notes_on_the_results": {"doubts": ["In r²SCAN the band by the tetragonal structure falls into another phase, and has its top between two forms of that, so its top (3.0 meV per formula unit) isn't counted as this route's barrier.", "On the route with the layers changing roles none of HSE06's inner points lies above the start, so it's given no barrier.", "In r²SCAN and PBEsol no saddle was found near the free path's top, so it has no value there.", "The structure found as the free path's top lies no higher than an end of its path in HSE06 (-2.1 meV per formula unit), so it's no top there, and isn't given as a barrier."]}, "run_times": ["tighter r²SCAN+rVV10 relaxations of the phases in our DFT code, 6 runs (96 atoms): 43 to 161 s each on 8 vCPUs (AMD EPYC, AMD EPYC 9755).", "one route's r²SCAN+rVV10 relaxations and elastic bands in our DFT code, with starts and steps from PET-MAD, 4 runs (96 atoms): 624 to 826 s each on 8 vCPUs (AMD EPYC 9755).", "a search for paths with PET-MAD, and its r²SCAN+rVV10 saddles in our DFT code, 2 runs (96 atoms): 835 to 1,443 s each on 16 vCPUs (AMD EPYC 9755).", "r²SCAN+rVV10 single points in our DFT code, with a search for lower electronic states and Bader charges (96 atoms): 1,470 s on 8 vCPUs (AMD EPYC 9755).", "the phases, bands and saddle relaxed again in r²SCAN, in our DFT code, with steps from PET-MAD (96 atoms): 1,637 s on 8 vCPUs (AMD EPYC 9755).", "tighter r²SCAN relaxations of the phases in our DFT code (96 atoms): 207 s on 8 vCPUs (AMD EPYC 9755).", "r²SCAN single points in our DFT code, with a search for lower electronic states (96 atoms): 736 s on 8 vCPUs (AMD EPYC 9755).", "the phases, bands and saddle relaxed again in PBEsol, in our DFT code, with steps from PET-MAD (96 atoms): 1,273 s on 8 vCPUs (AMD EPYC 9755).", "tighter PBEsol relaxations of the phases in our DFT code (96 atoms): 261 s on 8 vCPUs (AMD EPYC 9755).", "PBEsol single points in our DFT code, with a search for lower electronic states (96 atoms): 167 s on 8 vCPUs (AMD EPYC 9755).", "the phases, bands and saddle relaxed again in LDA, in our DFT code, with steps from PET-MAD (96 atoms): 1,718 s on 8 vCPUs (AMD EPYC 9755).", "tighter LDA relaxations of the phases in our DFT code (96 atoms): 126 s on 8 vCPUs (AMD EPYC 9755).", "LDA single points in our DFT code, with a search for lower electronic states (96 atoms): 210 s on 8 vCPUs (AMD EPYC 9755).", "HSE06 single points in our DFT code, with a search for lower electronic states, 3 runs (96 atoms): 35 to 67 s each on one H100.", "r²SCAN+rVV10 single points in our DFT code, with a search for lower electronic states and Berry phases (96 atoms): 1,771 s on 8 vCPUs (AMD EPYC 9755).", "r²SCAN single points in our DFT code, with a search for lower electronic states and Berry phases (96 atoms): 1,708 s on 8 vCPUs (AMD EPYC 9755).", "PBEsol single points in our DFT code, with a search for lower electronic states and Berry phases (96 atoms): 481 s on 8 vCPUs (AMD EPYC 9755).", "LDA single points in our DFT code, with a search for lower electronic states and Berry phases (96 atoms): 426 s on 8 vCPUs (AMD EPYC 9755)."]}